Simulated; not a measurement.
{"formula": "SrZnGaAl2", "space_group": "I4mm", "property": "plasma frequency and Fermi velocity", "method": {"name": "r²SCAN", "program": "The DFT code and BoltzTraP2 26.3.1", "known_error": "In our tests on 28 metals, its plasma frequencies missed the measured ones by 13% in the median and were mostly too high, most of all in the magnets Fe and FeSn, at 1.7 and 2.6 times the measured."}, "notes": ["BoltzTraP2 interpolated the bands from 444 irreducible k-points. The sums over the Fermi surface are at 300 K, without spin–orbit coupling. The plasma frequency is Drude's, unscreened. All electrons are taken to have one mean free path λ, which isn't calculated. Correlations that make electrons heavier are left out."], "structure": {"cell": {"a": 4.245, "c": 11.366}, "sites": [["Sr", "2a", 0, 0, 0], ["Zn", "2a", 0, 0, 0.3854], ["Ga", "2a", 0, 0, 0.6101], ["Al", "4b", 0, 0.5, 0.2511]], "relaxed_in": "r²SCAN", "starting_structure": "a calculated one from the Open Quantum Materials Database"}, "values": {"plasma_frequency_eV": 4.84, "rms_fermi_velocity_1e5_m_per_s": 9.07, "resistivity_times_mean_free_path_1e-16_ohm_m2": 20.0, "lowest_plasma_frequency_eV": 2.54, "highest_plasma_frequency_eV": 5.65, "resistivity_times_mean_free_path_along_best_axis_1e-16_ohm_m2": 14.9, "resistivity_times_mean_free_path_along_worst_axis_1e-16_ohm_m2": 61.8}, "ground_state": {"method": "r²SCAN", "program": "dft", "energy_above_hull_meV_per_atom": 0, "magnetic_order": "none"}, "notes_on_the_results": {"notes": ["The plasma frequency is 5.65 eV in the ab plane and 2.54 along c, with a root mean square of 4.84. On their own k-mesh, these sums have 0.22 states per eV and atom at the Fermi level.", "The resistivity times λ is 14.9 × 10⁻¹⁶ Ω m² in the ab plane and 61.8 along c, with a harmonic mean of 20.0."]}, "run_times": {"this_property": ["r²SCAN single point with band energies, 4 runs (5 atoms, 512 k-points): from 14 s (bands at 87 k-points) to 27 s (bands at 320 k-points) on 4 vCPUs (AMD EPYC), summing to 83 s.", "r²SCAN single point with band energies (5 atoms, 512 k-points, bands at 444 k-points): 8 s on 16 vCPUs (AMD EPYC).", "BoltzTraP2, band interpolation and Boltzmann transport, 3 runs (5 atoms, 4 bands): from 9 s (187 irreducible k-points) to 12 s (444 irreducible k-points) on 4 vCPUs (AMD EPYC), summing to 32 s.", "Together these used 9.8 vCPU-minutes."]}}